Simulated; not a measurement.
{"formula": "Ta4CN3", "space_group": "Pm-3m", "property": "core-level binding energy in X-ray photoemission", "of": {"line": "N 1s"}, "method": {"name": "HSE06 without the valence electrons' spin–orbit coupling, with a core electron lifted to the Fermi level on one atom in a supercell of 32 atoms, and the valence electrons relaxed (ΔSCF)", "program": "dft", "known_error": "In our tests without moments, this calculation in HSE06 missed 25 measured lines of B to Ti by 0.45 eV on average, mostly on the low side."}, "notes": ["The energies are the calculation's own, with no measured line to set their scale. In the supercell, the DFT code's search for a lower state of the electrons was off. Satellites, vibrations and surfaces are left out."], "values": {"binding_energy_from_the_fermi_level_eV": 398.01, "counted_from": "the Fermi level"}, "structure": {"cell": {"a": 4.412}, "sites": [["Ta", "1a", 0, 0, 0], ["Ta", "3c", 0, 0.5, 0.5], ["C", "1b", 0.5, 0.5, 0.5], ["N", "3d", 0.5, 0, 0]], "relaxed_in": "r²SCAN", "starting_structure": "an ordered model of a disordered alloy, made by putting other elements into a structure from the Materials Project or the Crystallography Open Database and relaxing it with the learned potential PET-OMat"}, "ground_state": {"method": "r²SCAN", "program": "dft", "energy_above_hull_meV_per_atom": 284, "magnetic_order": "none"}, "notes_on_the_results": {"notes": ["The same calculation in plain r²SCAN gives 398.35 eV. Part of that difference is the core's own, and alike in all of the element's crystals.", "The energies include −0.14 eV, by which a finer search of the k-points moves their zero in the ground state's own functional."]}, "run_times": {"this_property": ["HSE06 single point (8 atoms, 256 k-points): 17 s on 16 vCPUs (AMD EPYC).", "HSE06 ΔSCF core-level binding energy from a ground state and a spin-polarised core-hole run (32 atoms, 4×4×4 k-mesh): 7.0 min on 16 vCPUs (AMD EPYC).", "r²SCAN single point (8 atoms, 256 k-points): 4 s on 4 vCPUs (AMD EPYC).", "r²SCAN ΔSCF core-level binding energy from a ground state and a spin-polarised core-hole run (32 atoms, 4×4×4 k-mesh): 26 s on 16 vCPUs (AMD EPYC).", "Together these used 2.1 vCPU-hours."]}}